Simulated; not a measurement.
{"formula": "La8Bi3AsTe4", "space_group": "R-3m", "property": "electric field gradients and quadrupole couplings", "method": {"name": "r²SCAN+rVV10", "program": "dft", "known_error": "In our tests on 74 crystals, 83 quadrupole couplings of various elements lay typically 10% from the measured ones, and within 25% four times in five, though small ones can be far off."}, "notes": ["The gradients are for atoms at rest. Vzz is the tensor's principal value of largest size. A coupling is the size of eQVzz/h, for the isotope's tabulated quadrupole moment Q (Stone, IAEA, INDC(NDS)-0833, 2021, and for Bi arXiv:2503.19488). A site's number counts its element's sites in the structure's order. The gradients are calculated with harder PAW data than usual, which can change the gradients at elements other than Bi by about a tenth.", "Spin–orbit coupling is left out, which can move the gradients at and beside Bi and Te. In our tests it moved some heavy elements' by next to nothing, and Bi's in Bi₂Se₃ by over half."], "caution": "Some of these results are doubtful; see the notes after them.", "structure": {"cell": {"a": 9.194, "c": 22.435}, "sites": [["La", "6c", 0, 0, 0.2496], ["La", "18h", 0.16, 0.84, 0.5797], ["Bi", "9d", 0.5, 0, 0.5], ["As", "3b", 0, 0, 0.5], ["Te", "3a", 0, 0, 0], ["Te", "9e", 0.5, 0, 0]], "relaxed_in": "r²SCAN+rVV10", "starting_structure": "a calculated one from the Alexandria database"}, "values": {"sites": {"La1": {"Vzz_1e21_V_per_m2": null}, "La2": {"Vzz_1e21_V_per_m2": 0.79, "asymmetry": 0.16, "isotope": "139La", "quadrupole_coupling_size_MHz": 3.91, "highest_NQR_line_MHz": 0.836}, "Bi": {"Vzz_1e21_V_per_m2": 3.29, "asymmetry": 0.04, "Vzz_axis": "at 49° to its shortest bond (to La)", "isotope": "209Bi", "quadrupole_coupling_size_MHz": 33.5, "highest_NQR_line_MHz": 5.59}, "As": {"Vzz_1e21_V_per_m2": 0.86, "asymmetry": 0.0, "isotope": "75As", "quadrupole_coupling_size_MHz": 6.45, "highest_NQR_line_MHz": 3.22}, "Te1": {"Vzz_1e21_V_per_m2": -2.36, "asymmetry": 0.0}, "Te2": {"Vzz_1e21_V_per_m2": 1.33, "asymmetry": 0.9}}}, "ground_state": {"method": "r²SCAN+rVV10", "program": "dft", "energy_above_hull_meV_per_atom": 16, "magnetic_order": "none"}, "notes_on_the_results": {"notes": ["In 10²¹ V/m², Vzz comes out as under 0.005 in size at La1. That isn't given as a value, since it changes much with the k-points.", "Among the atoms of Bi, Vzz lies along 3 different directions.", "By Löwdin's projections, Bi's p orbital along the axis of Vzz holds 1.29 electrons, and the two across it 1.28 each on average. These counts move charge from anions to cations, so they compare only between sites with like neighbours, and to about 0.03 electron. In our tests an imbalance of under 0.2 electron followed the gradient poorly.", "At La2, As, Te1 and Te2, a coarser mesh of k-points may change the gradient by up to a quarter, or by 0.04 × 10²¹ V/m² where it is small.", "Where the asymmetry is near 1, Vzz's sign and axis say little."]}, "run_times": {"this_property": ["r²SCAN+rVV10 single point with electric field gradients, 2 runs (16 atoms, 800 eV cutoff): 47 s (6×6×6 k-mesh) and 77 s (7×7×7 k-mesh) on 16 vCPUs.", "r²SCAN+rVV10 single point (16 atoms, 432 k-points): 52 s on 16 vCPUs (Intel Xeon).", "Together these used 47 vCPU-minutes."]}}